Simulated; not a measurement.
{"formula": "C10H20CaN2O8S2", "space_group": "P-1", "property": "phonon spectrum", "method": {"name": "harmonic phonons by finite displacements in r²SCAN+rVV10", "program": "The DFT code for the forces and phonopy 4.13 for the interpolation, with our own scripts for the force constants and sums", "known_error": "In our tests of r²SCAN on insulators without moments, the highest optical frequency at Γ, without any longitudinal shift, was typically 1.3% from the measured one (91 crystals) and the entropy at 298 K 1.2% (62), with nine in ten within about 6 and 4%, but one soft polar mode was 30% too low."}, "notes": ["The force constants are from frozen waves at 8 distinct wavevectors, on a superlattice that is at least 10 Å across.", "The LO–TO splitting is from Born charges and ε∞ found by perturbation theory with r²SCAN.", "The optical frequencies at Γ are without the shift of the longitudinal modes.", "The sums over the modes are given whether or not the crystal survives to each temperature, and leave out anharmonicity and thermal expansion.", "An instability between the calculated wavevectors could be missed, as could a weak one to a uniform strain.", "The Debye temperature is that of a Debye spectrum with the same mean frequency, and can lie far from the usual one, which rests on the sound waves.", "Wavevectors q are in the reciprocal axes of the conventional cell.", "The remaining notes are on the crystal's structure and ground state.", "The gap in r²SCAN+rVV10 is typically 20 to 30% too narrow, by our tests."], "caution": "Some of these results are doubtful; see the notes after them.", "structure": {"cell": {"a": 5.472, "b": 7.818, "c": 9.572, "alpha": 72.01, "beta": 84.53, "gamma": 91.06}, "sites": [["Ca", "1a", 0, 0, 0], ["C", "2i", 0.058, 0.5716, 0.1871], ["C", "2i", 0.2073, 0.598, 0.5902], ["C", "2i", 0.2098, 0.7804, 0.4721], ["C", "2i", 0.2825, 0.5694, 0.0859], ["C", "2i", 0.4556, 0.82, 0.3773], ["O", "2i", 0.0767, 0.2974, 0.8369], ["O", "2i", 0.2623, 0.9321, 0.8172], ["O", "2i", 0.3211, 0.0241, 0.1279], ["O", "2i", 0.3928, 0.1645, 0.3152], ["N", "2i", 0.0099, 0.4254, 0.3046], ["H", "2i", 0.0593, 0.7848, 0.4036], ["H", "2i", 0.1196, 0.3196, 0.3125], ["H", "2i", 0.1824, 0.8841, 0.5262], ["H", "2i", 0.2086, 0.4888, 0.5409], ["H", "2i", 0.2309, 0.5944, 0.9742], ["H", "2i", 0.3715, 0.5898, 0.6484], ["H", "2i", 0.371, 0.4422, 0.1211], ["H", "2i", 0.4122, 0.6797, 0.0812], ["H", "2i", 0.3961, 0.1782, 0.5545], ["H", "2i", 0.4954, 0.7239, 0.3171], ["S", "2i", 0.4772, 0.0355, 0.2413]], "relaxed_in": "r²SCAN+rVV10", "starting_structure": "a measured one from the Crystallography Open Database"}, "values": {"has_imaginary_modes": null, "highest_frequency_cm-1": 3428, "optical_frequencies_at_gamma_cm-1": [59, 61, 73, 80, 89, 98, 109, 115, 116, 123, 130, 138, 140, 146, 150, 156, 167, 169, 174, 186, 194, 202, 221, 227, 250, 252, 263, 274, 281, 288, 332, 335, 342, 344, 422, 424, 486, 488, 527, 531, 547, 551, 590, 591, 611, 616, 643, 653, 738, 739, 744, 749, 798, 800, 855, 855, 966, 967, 1035, 1035, 1053, 1058, 1061, 1061, 1068, 1069, 1071, 1076, 1089, 1091, 1120, 1122, 1172, 1173, 1196, 1198, 1213, 1227, 1250, 1252, 1288, 1295, 1317, 1318, 1323, 1333, 1351, 1357, 1390, 1390, 1398, 1406, 1436, 1439, 1455, 1469, 1469, 1478, 1481, 1484, 1496, 1508, 1590, 1595, 1647, 1654, 3011, 3011, 3020, 3022, 3034, 3035, 3048, 3050, 3053, 3054, 3072, 3074, 3100, 3101, 3113, 3113, 3163, 3163, 3416, 3416], "highest_longitudinal_frequency_at_gamma_cm-1": 3428, "frequencies_at_zone_boundary_cm-1": {"q = (1/2, 1/2, 0)": [26, 51, 56, 62, 68, 76, 86, 93, 104, 108, 113, 124, 126, 132, 136, 139, 143, 147, 154, 160, 163, 176, 180, 196, 202, 221, 226, 252, 257, 263, 280, 281, 288, 334, 335, 340, 344, 422, 426, 485, 490, 528, 533, 547, 553, 590, 592, 611, 614, 644, 655, 737, 739, 751, 752, 796, 803, 854, 858, 966, 967, 1034, 1035, 1052, 1056, 1059, 1060, 1064, 1066, 1072, 1074, 1090, 1091, 1122, 1122, 1186, 1187, 1197, 1213, 1216, 1222, 1250, 1252, 1286, 1291, 1317, 1319, 1321, 1328, 1351, 1353, 1385, 1392, 1402, 1404, 1437, 1440, 1456, 1463, 1475, 1479, 1480, 1486, 1503, 1506, 1590, 1591, 1648, 1658, 3011, 3012, 3021, 3022, 3034, 3035, 3048, 3050, 3052, 3054, 3073, 3073, 3101, 3101, 3114, 3114, 3163, 3163, 3416, 3420], "q = (0, 0, 1/2)": [29, 47, 51, 51, 65, 77, 92, 93, 99, 113, 114, 122, 128, 131, 138, 140, 147, 147, 154, 167, 167, 178, 185, 195, 202, 227, 230, 243, 250, 251, 266, 266, 298, 336, 339, 342, 355, 427, 431, 486, 489, 528, 529, 547, 550, 590, 592, 614, 614, 646, 656, 737, 739, 747, 749, 799, 801, 855, 855, 966, 968, 1035, 1035, 1051, 1060, 1062, 1064, 1069, 1070, 1073, 1079, 1091, 1091, 1120, 1122, 1174, 1174, 1197, 1198, 1220, 1231, 1250, 1251, 1288, 1296, 1318, 1320, 1324, 1333, 1352, 1355, 1388, 1395, 1398, 1405, 1437, 1439, 1455, 1469, 1470, 1477, 1483, 1484, 1496, 1508, 1595, 1599, 1652, 1655, 3011, 3011, 3020, 3022, 3034, 3035, 3048, 3050, 3053, 3054, 3072, 3074, 3100, 3101, 3113, 3113, 3163, 3163, 3415, 3416], "q = (0, 1/2, 0)": [31, 47, 49, 58, 72, 74, 85, 97, 98, 110, 112, 124, 125, 133, 134, 141, 142, 154, 160, 167, 173, 180, 183, 194, 201, 217, 225, 246, 251, 259, 262, 273, 287, 337, 340, 342, 344, 428, 429, 489, 489, 529, 529, 547, 550, 587, 598, 611, 615, 647, 656, 737, 738, 744, 749, 800, 801, 855, 855, 967, 967, 1035, 1035, 1053, 1058, 1062, 1064, 1067, 1070, 1073, 1077, 1089, 1091, 1120, 1123, 1173, 1174, 1196, 1198, 1219, 1234, 1249, 1252, 1290, 1293, 1318, 1321, 1324, 1330, 1351, 1355, 1389, 1393, 1395, 1406, 1439, 1440, 1454, 1469, 1473, 1479, 1480, 1484, 1498, 1508, 1594, 1594, 1649, 1669, 3011, 3012, 3020, 3022, 3034, 3035, 3048, 3050, 3053, 3055, 3073, 3074, 3100, 3101, 3113, 3113, 3163, 3163, 3419, 3421], "q = (0, 1/2, 1/2)": [34, 46, 54, 60, 63, 72, 82, 92, 94, 103, 114, 115, 124, 128, 134, 137, 137, 146, 154, 165, 175, 180, 184, 198, 201, 224, 232, 251, 254, 256, 279, 281, 291, 330, 340, 342, 346, 423, 424, 486, 488, 528, 533, 548, 550, 592, 592, 613, 615, 643, 654, 737, 740, 745, 749, 798, 802, 855, 855, 966, 968, 1034, 1035, 1053, 1060, 1062, 1063, 1064, 1070, 1074, 1076, 1090, 1090, 1120, 1123, 1173, 1174, 1198, 1198, 1216, 1244, 1251, 1251, 1291, 1293, 1317, 1319, 1324, 1330, 1353, 1355, 1386, 1391, 1398, 1405, 1439, 1440, 1454, 1469, 1473, 1478, 1481, 1483, 1498, 1508, 1590, 1596, 1650, 1661, 3011, 3012, 3020, 3022, 3034, 3035, 3048, 3050, 3053, 3055, 3073, 3074, 3100, 3101, 3113, 3113, 3163, 3163, 3418, 3421], "q = (1/2, 1/2, 1/2)": [34, 47, 58, 59, 67, 71, 87, 96, 105, 108, 120, 121, 130, 133, 137, 144, 149, 158, 159, 161, 172, 176, 180, 197, 202, 224, 227, 242, 253, 253, 266, 269, 278, 334, 339, 343, 345, 429, 430, 488, 489, 523, 537, 547, 551, 588, 590, 611, 615, 647, 656, 737, 740, 751, 753, 796, 802, 854, 858, 967, 967, 1034, 1036, 1053, 1054, 1059, 1060, 1064, 1067, 1072, 1075, 1089, 1091, 1119, 1125, 1184, 1190, 1199, 1208, 1219, 1223, 1248, 1252, 1286, 1291, 1317, 1321, 1321, 1328, 1349, 1352, 1389, 1389, 1399, 1405, 1437, 1440, 1456, 1463, 1475, 1480, 1483, 1483, 1502, 1507, 1590, 1592, 1646, 1660, 3011, 3012, 3021, 3022, 3034, 3035, 3048, 3050, 3052, 3054, 3073, 3073, 3101, 3101, 3114, 3114, 3163, 3163, 3417, 3418], "q = (1/2, 0, 1/2)": [47, 54, 65, 67, 77, 82, 89, 92, 99, 101, 103, 117, 118, 127, 135, 142, 142, 153, 156, 157, 174, 178, 179, 197, 203, 223, 228, 252, 252, 263, 274, 277, 288, 329, 341, 342, 343, 422, 426, 488, 488, 526, 535, 547, 552, 588, 595, 611, 615, 644, 654, 735, 742, 751, 754, 798, 801, 855, 857, 966, 966, 1034, 1036, 1053, 1056, 1058, 1060, 1064, 1067, 1070, 1075, 1089, 1091, 1118, 1125, 1185, 1190, 1200, 1208, 1218, 1228, 1250, 1253, 1288, 1290, 1317, 1318, 1322, 1327, 1351, 1353, 1389, 1390, 1401, 1404, 1437, 1437, 1457, 1464, 1475, 1478, 1482, 1484, 1501, 1505, 1590, 1592, 1652, 1653, 3011, 3012, 3021, 3022, 3034, 3035, 3049, 3050, 3052, 3054, 3072, 3074, 3101, 3101, 3114, 3114, 3163, 3163, 3417, 3419], "q = (1/2, 0, 0)": [56, 57, 62, 74, 76, 81, 87, 88, 97, 111, 114, 120, 126, 128, 136, 140, 149, 159, 162, 164, 170, 173, 182, 197, 203, 217, 224, 249, 250, 254, 264, 272, 285, 336, 338, 339, 345, 430, 430, 488, 489, 529, 531, 545, 552, 588, 589, 611, 615, 645, 657, 735, 742, 752, 753, 796, 802, 854, 857, 966, 967, 1035, 1035, 1053, 1054, 1059, 1061, 1064, 1066, 1070, 1076, 1089, 1091, 1121, 1122, 1187, 1188, 1197, 1211, 1215, 1230, 1251, 1252, 1289, 1289, 1318, 1319, 1322, 1328, 1350, 1352, 1388, 1393, 1402, 1403, 1436, 1437, 1457, 1464, 1476, 1476, 1483, 1485, 1501, 1505, 1590, 1591, 1649, 1655, 3011, 3012, 3021, 3022, 3034, 3035, 3049, 3050, 3052, 3054, 3072, 3074, 3101, 3101, 3114, 3114, 3163, 3163, 3417, 3418]}, "dispersion_cm-1": {"(ζ, 0, 0)": {"ζ = 0": [0, 0, 0, 61, 61, 74, 80, 89, 98, 112, 115, 116, 125, 130, 139, 140, 146, "…", 3113, 3163, 3163, 3416, 3419], "ζ = 1/4*": [38, 47, 58, 68, 71, 75, 81, 86, 101, 105, 116, 123, 124, 132, 135, "…", 3114, 3163, 3163, 3417, 3419], "ζ = 1/2": [56, 57, 62, 75, 76, 81, 87, 88, 97, 111, 114, 120, 126, 128, 136, "…", 3114, 3163, 3163, 3417, 3418]}, "(0, ζ, 0)": {"ζ = 0": [0, 0, 0, 60, 61, 74, 80, 89, 99, 109, 115, 116, 124, 130, 139, 140, 147, "…", 3113, 3163, 3163, 3416, 3423], "ζ = 1/4*": [19, 34, 51, 57, 72, 74, 79, 89, 92, 108, 115, 117, 129, 131, 135, "…", 3113, 3163, 3163, 3417, 3422], "ζ = 1/2": [31, 47, 49, 58, 72, 74, 85, 97, 98, 110, 112, 124, 125, 133, 134, "…", 3113, 3163, 3163, 3419, 3421]}, "(0, 0, ζ)": {"ζ = 0": [0, 0, 0, 59, 61, 73, 80, 89, 99, 109, 115, 116, 124, 130, 139, 140, 150, "…", 3113, 3163, 3163, 3416, 3416], "ζ = 1/4*": [20, 30, 54, 57, 65, 68, 81, 87, 96, 113, 116, 124, 126, 128, 135, "…", 3113, 3163, 3163, 3416, 3416], "ζ = 1/2": [29, 47, 51, 51, 65, 77, 92, 93, 99, 113, 114, 122, 127, 131, 139, "…", 3113, 3163, 3163, 3415, 3416]}}, "density_of_states": {"bin_width_cm-1": 200, "percent_of_modes": [19, 10, 8, 7, 4, 13, 12, 10, 2, 0, 0, 0, 0, 0, 0, 14, 0, 2]}, "mean_frequency_cm-1": 1136, "mean_frequency_by_element_cm-1": {"Ca": 223, "C": 834, "O": 484, "N": 742, "H": 1680, "S": 659}, "debye_temperature_of_the_mean_frequency_K": 2179, "widest_gap_cm-1": 1341, "branch_groups": [{"branches": 23, "range_cm-1": [0, 187], "kinetic_energy_percent": {"O": 39, "C": 30, "H": 13}}, {"branches": 2, "range_cm-1": [194, 203], "kinetic_energy_percent": {"H": 79, "C": 11}}, {"branches": 8, "range_cm-1": [215, 302], "kinetic_energy_percent": {"C": 26, "Ca": 24, "O": 23, "H": 14, "N": 10}}, {"branches": 4, "range_cm-1": [329, 355], "kinetic_energy_percent": {"O": 46, "C": 26, "H": 18}}, {"branches": 2, "range_cm-1": [422, 432], "kinetic_energy_percent": {"C": 42, "O": 42, "H": 15}}, {"branches": 2, "range_cm-1": [485, 490], "kinetic_energy_percent": {"O": 35, "C": 33, "H": 21}}, {"branches": 2, "range_cm-1": [523, 537], "kinetic_energy_percent": {"O": 63, "S": 16, "C": 11}}, {"branches": 2, "range_cm-1": [545, 554], "kinetic_energy_percent": {"O": 63, "S": 18}}, {"branches": 2, "range_cm-1": [587, 598], "kinetic_energy_percent": {"O": 43, "C": 27, "S": 21}}, {"branches": 2, "range_cm-1": [611, 616], "kinetic_energy_percent": {"C": 47, "H": 34, "N": 11}}, {"branches": 2, "range_cm-1": [643, 657], "kinetic_energy_percent": {"C": 51, "O": 19, "H": 16}}, {"branches": 4, "range_cm-1": [735, 754], "kinetic_energy_percent": {"H": 89}}, {"branches": 2, "range_cm-1": [796, 803], "kinetic_energy_percent": {"C": 44, "S": 24, "O": 16, "H": 15}}, {"branches": 2, "range_cm-1": [854, 858], "kinetic_energy_percent": {"H": 75, "C": 21}}, {"branches": 2, "range_cm-1": [966, 968], "kinetic_energy_percent": {"C": 38, "N": 30, "O": 18, "H": 14}}, {"branches": 2, "range_cm-1": [1034, 1036], "kinetic_energy_percent": {"H": 47, "C": 44}}, {"branches": 8, "range_cm-1": [1051, 1080], "kinetic_energy_percent": {"H": 42, "C": 32, "O": 21}}, {"branches": 2, "range_cm-1": [1089, 1091], "kinetic_energy_percent": {"C": 65, "H": 18}}, {"branches": 2, "range_cm-1": [1118, 1125], "kinetic_energy_percent": {"C": 45, "N": 30, "H": 24}}, {"branches": 8, "range_cm-1": [1172, 1253], "kinetic_energy_percent": {"H": 39, "O": 27, "S": 21, "C": 12}}, {"branches": 2, "range_cm-1": [1286, 1296], "kinetic_energy_percent": {"H": 82, "C": 14}}, {"branches": 4, "range_cm-1": [1316, 1333], "kinetic_energy_percent": {"H": 78, "C": 16}}, {"branches": 2, "range_cm-1": [1349, 1357], "kinetic_energy_percent": {"H": 63, "C": 32}}, {"branches": 4, "range_cm-1": [1385, 1406], "kinetic_energy_percent": {"H": 72, "C": 28}}, {"branches": 2, "range_cm-1": [1436, 1440], "kinetic_energy_percent": {"H": 92}}, {"branches": 6, "range_cm-1": [1454, 1486], "kinetic_energy_percent": {"H": 91}}, {"branches": 2, "range_cm-1": [1496, 1508], "kinetic_energy_percent": {"H": 92}}, {"branches": 2, "range_cm-1": [1589, 1601], "kinetic_energy_percent": {"H": 42, "N": 32, "C": 26}}, {"branches": 2, "range_cm-1": [1646, 1670], "kinetic_energy_percent": {"C": 64, "O": 22, "H": 12}}, {"branches": 2, "range_cm-1": [3011, 3012], "kinetic_energy_percent": {"H": 95}}, {"branches": 2, "range_cm-1": [3020, 3022], "kinetic_energy_percent": {"H": 95}}, {"branches": 2, "range_cm-1": [3033, 3035], "kinetic_energy_percent": {"H": 97}}, {"branches": 4, "range_cm-1": [3048, 3055], "kinetic_energy_percent": {"H": 93}}, {"branches": 2, "range_cm-1": [3072, 3074], "kinetic_energy_percent": {"H": 91}}, {"branches": 2, "range_cm-1": [3100, 3101], "kinetic_energy_percent": {"H": 91}}, {"branches": 2, "range_cm-1": [3113, 3114], "kinetic_energy_percent": {"H": 90}}, {"branches": 2, "range_cm-1": [3163, 3163], "kinetic_energy_percent": {"H": 91}}, {"branches": 2, "range_cm-1": [3415, 3428], "kinetic_energy_percent": {"H": 93}}], "zero_point_energy_meV_per_atom": 211.2, "vibrational_free_energy_meV_per_atom": {"50 K": 211, "100 K": 210, "200 K": 204, "298 K": 195, "600 K": 147, "1000 K": 46}, "vibrational_entropy_J_per_K_mol_atoms": {"50 K": 1.2, "100 K": 3.5, "200 K": 7.5, "298 K": 10.9, "600 K": 19.6, "1000 K": 28.4}, "isochoric_heat_capacity_J_per_K_mol_atoms": {"50 K": 2.2, "100 K": 4.5, "200 K": 7.3, "298 K": 9.6, "600 K": 15.3, "1000 K": 19.3}, "isochoric_specific_heat_at_298_K_J_per_g_K": 1.04, "mean_on_site_force_constant_N_per_m": {"Ca": 139, "C": 829, "O": 385, "N": 826, "H": 230, "S": 1198}, "rms_displacement_along_one_axis_at_298_K_Å": null, "rms_displacement_along_one_axis_at_0_K_Å": null, "rms_displacement_by_axis_at_298_K_Å": null}, "ground_state": {"method": "r²SCAN+rVV10", "program": "dft", "energy_above_hull_meV_per_atom": 114, "magnetic_order": "none"}, "notes_on_the_results": {"notes": ["No mode is imaginary at the wavevectors that were calculated. Between them the interpolation dips to 6i cm⁻¹ in a few modes, which is probably its own error.", "The mode of 26 cm⁻¹ at q = (1/2, 1/2, 0) is within the calculation's noise of zero, and so might be imaginary.", "The zone's boundary is listed only where a wave doubles the cell. The softest mode there has 34% of its kinetic energy on C, 32% on O and 10% on Ca. H moves furthest.", "The displacements are unsettled and may be far off, and the sums at 50 to 200 K are less sure than the rest, since they rest on the longest waves, which the interpolation makes too soft.", "The dispersion's lines are in the reciprocal axes of the conventional cell, and run from Γ up to the wave that doubles the primitive cell. A point with * is interpolated, which is least sure for the lowest branches, and can make a real mode imaginary. At ζ = 0 the longitudinal modes have their shift for that direction. Here the interpolation may well make the lowest modes too soft. Only the lowest and the highest modes are listed, and … stands for the rest.", "The remaining notes are on the crystal's structure and ground state.", "Its volume ends 5% smaller than in the measured structure from which it began. The calculation leaves out thermal and zero-point expansion."]}, "run_times": {"this_property": ["r²SCAN+rVV10 single point, 595 runs: from 7 s (43 atoms, 32 k-points) to 51 s (86 atoms, 16 k-points) on 16 vCPUs, summing to 3.6 h.", "r²SCAN DFPT permittivity and Born charges with their ground state (43 atoms, 30 k-points, further k-points of its own for the field's response): 28 s on 16 vCPUs (Intel Xeon).", "phonopy, phonon spectrum and thermal properties from given force constants (43 atoms): 26 s on 4 vCPUs (AMD EPYC).", "phonopy, phonon density of states from given force constants (43 atoms): 8 s on 4 vCPUs (AMD EPYC).", "phonopy, phonon dispersion from given force constants (43 atoms): 3 s on 4 vCPUs (AMD EPYC).", "Together these used 58 vCPU-hours."]}}